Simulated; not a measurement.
{"formula": "GaRhF6", "space_group": "C2/m", "property": "orbital make-up of the electronic states", "method": {"name": "r²SCAN+rVV10, with Löwdin's projections of the states", "program": "our DFT code", "known_error": "In our tests on 61 crystals, our DFT code and VASP agreed within 0.05 eV on a centre and 1 point on a share nine times in ten, but another choice of orbitals often changes a share by 10 to 60% of itself, and typically moves a centre by 0.1 eV, or by 0.3 for an early metal's d and 0.7 for a metal's p."}, "notes": ["Our DFT code projects the states on free atoms' orbitals, made orthogonal by Löwdin's method, and our own script averages over energy, so counts and shares are approximate.", "A shell's centre is the mean energy of the middle 80% of its filled states, over all its element's atoms, and its marks are the means around their 10% and 90% points. Its count includes its share of the bonds, so a formally empty shell has one too.", "What a shell has below the lowest energy that is counted, as in the 2s bands of N, O and F, is left out, so its count can be short.", "Energies are from the valence-band top, and states are counted down to −12 eV, or −17 for Ga 4s. A shell may have gaps between its marks, so its centre is a mean and needn't be a level. Weight in a distant band can pull a mark far out, and the centre too.", "The shares of the highest filled and the lowest empty state are means over any states that are degenerate with them. Those within 0.3 eV can differ, since a flatter band nearby can outweigh that state.", "The rest of the states lies in shells that aren't named, such as most elements' outer s, or in no orbital, as between the atoms. Most metals' empty p shells aren't projected on, so their neighbours' counts and shares take in part of that weight.", "The remaining notes are on the crystal's structure and ground state.", "In our tests on compounds of Rh, Ir, Pd, Pt or Au with oxygen or a halogen, the gap in r²SCAN+rVV10 was typically 30 to 50% narrower than HSE06's, which may itself be too wide."], "values": {"filled_shells": {"Ga 4s": {"electrons_per_atom": 0.4, "centre_eV": -7.82, "lower_mark_eV": -8.2, "upper_mark_eV": -4.3}, "Ga 4p": {"electrons_per_atom": 0.5, "centre_eV": -5.91, "lower_mark_eV": -6.9, "upper_mark_eV": -3.2}, "Rh 4d": {"electrons_per_atom": 7.0, "centre_eV": -1.87, "lower_mark_eV": -6.3, "upper_mark_eV": -0.1}, "F 2p": {"electrons_per_atom": 5.5, "centre_eV": -4.41, "lower_mark_eV": -6.6, "upper_mark_eV": -2.8}}, "shares_within_0.3_eV_of_the_valence_band_top_percent": {"Rh 4d": 73, "F 2p": 26, "the rest": 1}, "shares_within_0.3_eV_of_the_conduction_band_bottom_percent": {"Rh 4d": 66, "F 2p": 25, "Ga 4s": 2, "Ga 4p": 1, "the rest": 6}, "shares_of_the_highest_filled_state_percent": {"Rh 4d": 71, "F 2p": 28, "the rest": 1}, "shares_of_the_lowest_empty_state_percent": {"Rh 4d": 64, "F 2p": 23, "Ga 4s": 5, "the rest": 8}}, "structure": {"cell": {"a": 4.878, "b": 8.203, "c": 4.873, "beta": 104.24}, "sites": [["Ga", "2a", 0, 0, 0], ["Rh", "2d", 0, 0.5, 0.5], ["F", "4i", 0.2472, 0, 0.7594], ["F", "8j", 0.2392, 0.1514, 0.2431]], "relaxed_in": "r²SCAN+rVV10", "starting_structure": "a calculated one from the Alexandria database"}, "ground_state": {"method": "r²SCAN+rVV10", "program": "our DFT code", "energy_above_hull_meV_per_atom": 87, "magnetic_order": "none"}, "run_times": {"this_property": ["Our DFT code, r²SCAN+rVV10 single point with density of states (8 atoms, 6×6×6 k-mesh, 2,352-point k-mesh for the density of states): 13 s on 16 vCPUs (AMD EPYC)."]}}